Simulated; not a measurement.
{"formula": "Rb5UF9", "space_group": "Cmc2_1", "property": "electric field gradients and quadrupole couplings", "method": {"name": "r²SCAN+U (U = 1 eV on uranium)", "program": "dft", "known_error": "In our tests on 74 crystals, none a known magnet or with a U, 83 quadrupole couplings lay typically 10% from the measured ones, but small ones can be far off, and in four salts with nearly degenerate d orbitals Fe's Mössbauer splittings were mostly 1.6 to 3 times too large."}, "notes": ["The gradients are for atoms at rest. Vzz is the tensor's principal value of largest size. A coupling is the size of eQVzz/h, for the isotope's tabulated quadrupole moment Q (Stone, IAEA, INDC(NDS)-0833, 2021). A site's number counts its element's sites in the structure's order.", "Spin–orbit coupling is left out, which can move the gradients at and beside U. In our tests it moved some heavy elements' by next to nothing, and Bi's in Bi₂Se₃ by over half.", "The gradients are those of the magnetic state, whose order, uneven filling of the orbitals or slight distortion can give a site a gradient or an asymmetry that the structure's symmetry forbids. Where it makes a site's atoms differ, the largest is given. An NQR line leaves out the hyperfine field of that order, which would split it.", "The remaining notes are on the crystal's structure and ground state.", "The ground state's moments on uranium are the spins alone, without the orbital moments that spin–orbit coupling brings. The real moments on uranium, and their order, may be quite different, or they may vanish.", "In our tests on UO₂, CeO₂ and CeF₃, the gap in r²SCAN+U was about 1 to 3 eV too narrow (against the measured gaps in Chen and Kaltsoyannis, J. Phys. Chem. C 126, 11426, 2022; Lukens et al., Chemical Science, 2023; and Itoh et al., Journal of Luminescence, 2009).", "With spin–orbit coupling a gap in r²SCAN+U is usually too narrow, so it needn't be nearer the real one than the gap without.", "r²SCAN+U can choose the wrong magnetic order, or give one to a crystal that really has none."], "caution": "Some of these results are doubtful; see the notes after them.", "values": {"sites": {"Rb1": {"Vzz_1e21_V_per_m2": 5.79, "asymmetry": 0.88, "Vzz_axis": "at 88° to its shortest bond (to F)", "isotope": "87Rb", "quadrupole_coupling_size_MHz": 18.7, "highest_NQR_line_MHz": 10.5}, "Rb2": {"Vzz_1e21_V_per_m2": -5.89, "asymmetry": 0.56, "Vzz_axis": "at 53° to its shortest bond (to F)", "isotope": "87Rb", "quadrupole_coupling_size_MHz": 19.0, "highest_NQR_line_MHz": 9.99}, "Rb3": {"Vzz_1e21_V_per_m2": 5.69, "asymmetry": 0.63, "Vzz_axis": "at 78° to its shortest bond (to F)", "isotope": "87Rb", "quadrupole_coupling_size_MHz": 18.4, "highest_NQR_line_MHz": 9.77}, "U": {"Vzz_1e21_V_per_m2": null}, "F1": {"Vzz_1e21_V_per_m2": -0.82, "asymmetry": 0.84}, "F2": {"Vzz_1e21_V_per_m2": 4.0, "asymmetry": 0.37}, "F3": {"Vzz_1e21_V_per_m2": 4.0, "asymmetry": 0.76}, "F4": {"Vzz_1e21_V_per_m2": -2.69, "asymmetry": 0.92}, "F5": {"Vzz_1e21_V_per_m2": -2.99, "asymmetry": 0.49}, "F6": {"Vzz_1e21_V_per_m2": 3.27, "asymmetry": 0.83}, "F7": {"Vzz_1e21_V_per_m2": -3.17, "asymmetry": 0.7}}}, "structure": {"cell": {"a": 8.208, "b": 13.22, "c": 10.866}, "sites": [["Rb", "4a", 0, 0.077, 0], ["Rb", "8b", 0.2453, 0.1397, 0.344], ["Rb", "8b", 0.2459, 0.397, 0.1922], ["U", "4a", 0, 0.3359, 0.5399], ["F", "4a", 0, 0.0196, 0.2528], ["F", "4a", 0, 0.1542, 0.5168], ["F", "4a", 0, 0.2541, 0.7349], ["F", "4a", 0, 0.3005, 0.3378], ["F", "4a", 0, 0.4505, 0.6948], ["F", "8b", 0.173, 0.461, 0.4672], ["F", "8b", 0.2394, 0.2174, 0.0607]], "relaxed_in": "r²SCAN+U (U = 1 eV on uranium)", "starting_structure": "a guess, made by putting other elements into another crystal's structure, and relaxing or resizing it with learned potentials"}, "ground_state": {"method": "r²SCAN+U", "program": "dft", "energy_above_hull_meV_per_atom": 0, "magnetic_order": "ferromagnetic", "kind_of_order_is_decided_in_this_method": false}, "notes_on_the_results": {"notes": ["In 10²¹ V/m², Vzz comes out as −27.7 (asymmetry 0.09) at U. That isn't given as a value, since the f shell may be partly filled, and this calculation can't be relied on for which of its orbitals are filled.", "Where the asymmetry is near 1, Vzz's sign and axis say little.", "The remaining notes are on the crystal's structure and ground state.", "The magnetic order is undecided, since the lowest states are too close to rank with confidence.", "The electrons with a U may settle in several states, and this is the lowest that a search found in this cell."]}, "run_times": {"this_property": ["r²SCAN+U single point with electric field gradients (30 atoms, 72 k-points, spin-polarised): 1.8 min on 16 vCPUs (Intel Xeon)."]}}